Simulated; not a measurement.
{"formula": "Sc8CTe3Se3", "space_group": "R-3m", "property": "electric field gradients and quadrupole couplings", "method": {"name": "r²SCAN", "program": "dft", "known_error": "In our tests on 74 crystals, 83 quadrupole couplings of various elements lay typically 10% from the measured ones, and within 25% four times in five, though small ones can be far off."}, "notes": ["The gradients are for atoms at rest. Vzz is the tensor's principal value of largest size. A coupling is the size of eQVzz/h, for the isotope's tabulated quadrupole moment Q (Stone, IAEA, INDC(NDS)-0833, 2021). A site's number counts its element's sites in the structure's order.", "Spin–orbit coupling is left out, which can move the gradients at and beside Te. In our tests it moved some heavy elements' by next to nothing, and Bi's in Bi₂Se₃ by over half."], "caution": "Some of these results are doubtful; see the notes after them.", "structure": {"cell": {"a": 7.783, "c": 20.006}, "sites": [["Sc", "6c", 0, 0, 0.264], ["Sc", "18h", 0.1404, 0.8596, 0.0628], ["C", "3a", 0, 0, 0], ["Te", "9d", 0.5, 0, 0.5], ["Se", "9e", 0.5, 0, 0]], "relaxed_in": "r²SCAN", "starting_structure": "a calculated one from the Alexandria database"}, "values": {"sites": {"Sc1": {"Vzz_1e21_V_per_m2": 0.67, "asymmetry": 0.0, "Vzz_axis": "along c", "isotope": "45Sc", "quadrupole_coupling_size_MHz": 3.54, "highest_NQR_line_MHz": 0.76}, "Sc2": {"Vzz_1e21_V_per_m2": -1.88, "asymmetry": 0.11, "Vzz_axis": "towards a neighbouring C", "isotope": "45Sc", "quadrupole_coupling_size_MHz": 10.0, "highest_NQR_line_MHz": 2.14}, "C": {"Vzz_1e21_V_per_m2": 0.05, "asymmetry": 0.0}, "Te": {"Vzz_1e21_V_per_m2": 7.73, "asymmetry": 0.06}, "Se": {"Vzz_1e21_V_per_m2": 3.64, "asymmetry": 0.63}}}, "ground_state": {"method": "r²SCAN", "program": "dft", "energy_above_hull_meV_per_atom": 80, "magnetic_order": "none"}, "notes_on_the_results": {"notes": ["At C, Te and Se, a coarser mesh of k-points may change the gradient by up to a quarter, or by 0.04 × 10²¹ V/m² where it is small."]}, "run_times": {"this_property": ["r²SCAN single point with electric field gradients, 2 runs (15 atoms): 7 s (320 k-points) and 26 s (8×8×8 k-mesh) on 16 vCPUs."]}}